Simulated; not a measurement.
{"formula": "KAgMnBr6", "space_group": "P312", "property": "band gap", "method": {"name": "HSE06, without phonons or spin–orbit coupling", "program": "dft", "known_error": "In our tests on 44 magnetic insulators of 3d metals, HSE06 missed the measured gap, mostly an edge of absorption, by 0.7 eV on average, and was usually too wide."}, "notes": ["Whether the gap is direct is judged in the zone of the magnetic cell, which is twice as large as the crystal's primitive cell and folds its bands.", "HSE06 can hold up moments and open a false gap in a compound that is really a metal, as many with one d electron or a mixed valence are.", "The remaining notes are on the crystal's structure and ground state.", "r²SCAN+U+rVV10 can choose the wrong magnetic order, or give one to a crystal that really has none."], "values": {"band_gap_eV": 0.56, "gap_type": "indirect", "least_direct_gap_eV": 0.69, "sizes_of_the_largest_moments_within_atomic_spheres_μB": {"Mn": 4.47, "Ag": 0.45, "Br": 0.17}}, "structure": {"cell": {"a": 6.861, "c": 6.97}, "sites": [["K", "1a", 0, 0, 0], ["Ag", "1d", "1/3", "2/3", 0.5], ["Mn", "1f", "2/3", "1/3", 0.5], ["Br", "6l", 0.3773, 0.0035, 0.7221]], "relaxed_in": "r²SCAN+U+rVV10 (U = 1.7 eV on Mn)", "starting_structure": "a calculated one from the Alexandria database"}, "ground_state": {"method": "r²SCAN+U+rVV10", "program": "dft", "energy_above_hull_meV_per_atom": 94, "band_gap_eV": 0.14, "magnetic_order": "antiferromagnetic"}, "run_times": {"this_property": ["HSE06 single point with band energies, 2 runs (18 atoms, 18 k-points, spin-polarised): 2.2 min (bands at 4 k-points) and 3.3 min (bands at 5 k-points) on 16 vCPUs (Intel Xeon).", "HSE06 single point with band energies (18 atoms, 18 k-points, bands at 4 k-points, spin-polarised): 2.7 min on 32 vCPUs (Intel Xeon).", "PBEsol+U single point, 6 runs (18 atoms, 12 k-points, spin-polarised): 21 to 35 s each on 4 vCPUs (Intel Xeon), summing to 2.5 min.", "PBEsol+U search for the lowest filling of the orbitals (18 atoms, 12 k-points, spin-polarised, light settings): 26 s on 4 vCPUs (Intel Xeon).", "Together these used 3.1 vCPU-hours."]}}